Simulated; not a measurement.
{"formula": "InVF3", "space_group": "Pm-3m", "property": "refractive index and optical absorption", "method": {"name": "r²SCAN+U by independent particles, moved to HSE06's gap, without excitons, local fields, phonons or spin–orbit coupling", "program": "dft", "known_error": "We have no test on magnets, and in our tests on 54 other crystals with direct gaps over 1.2 eV, it missed the refractive index measured below the gap by 3% on average."}, "notes": ["In a magnet one shift for all transitions is crude, and those within an ion's own shell, which colour many such crystals, are missing.", "Spin–orbit coupling, which is left out, may change the gap and this spectrum.", "HSE06 can hold up moments and open a false gap in a compound that is really a metal, as many with one d electron or a mixed valence are.", "The onsets share the error of HSE06's gap. In our tests on 44 magnetic insulators of 3d metals, HSE06 missed the measured gap, mostly an edge of absorption, by 0.7 eV on average, and was usually too wide.", "The remaining notes are on the crystal's structure and ground state.", "In our tests on five chlorides and bromides, the gap in r²SCAN with a U was up to 1.5 eV too narrow. We have tested no fluoride, whose gap may be several eV too narrow.", "r²SCAN+U can choose the wrong magnetic order, or give one to a crystal that really has none."], "caution": "Some of these results are doubtful; see the notes after them.", "structure": {"cell": {"a": 4.187}, "sites": [["In", "1a", 0, 0, 0], ["V", "1b", 0.5, 0.5, 0.5], ["F", "3c", 0, 0.5, 0.5]], "relaxed_in": "r²SCAN+U (U = 1 eV on V)", "starting_structure": "a calculated one from the Alexandria database"}, "values": {"refractive_index_at_long_wavelengths": 1.91, "electronic_permittivity": 3.63, "refractive_index_at_589_nm": 1.97, "abbe_number": null, "onset_of_direct_absorption_at_1_per_μm_eV": 3.32, "onset_above_band_gap_eV": 1.04, "onset_of_direct_absorption_at_10_per_μm_eV": 4.41, "direct_absorption_at_589_nm_per_μm": 0, "efficiency_of_an_ideal_solar_cell_0.5_μm_thick_by_direct_absorption_percent": 4.6}, "ground_state": {"method": "r²SCAN+U", "program": "dft", "energy_above_hull_meV_per_atom": 61, "magnetic_order": "antiferromagnetic"}, "notes_on_the_results": {"notes": ["Every transition is moved up by 0.84 eV, which makes the least direct gap 2.28 eV, as in HSE06. That is also its band gap.", "The transition across r²SCAN+U's least direct gap is forbidden or nearly so: its Kane energy 2|p|²/m is under 0.01 eV. The first transition at that point whose mean Kane energy is 1 eV or more lies 2.08 eV higher.", "Direct absorption that is under 1 per μm, but can still matter in a thick piece, begins at the least direct gap of 2.28 eV.", "Up to 9 eV, the mean ε₂, smoothed by 0.1 eV, has peaks of 5.3 at 6.0 eV and 3.5 at 7.4 eV.", "The index rises by 0.0605 from 656 to 486 nm, for an Abbe number of 16.1, which doesn't count, since the crystal absorbs at or near those wavelengths.", "Sunlight (AM1.5G) offers 9.3 mA/cm² above the band gap of 2.28 eV, of which a film 500 nm thick on a mirror, with no reflection at its front, absorbs 2.6. With only the radiative loss of a perfect absorber with that gap, a film's efficiency would be 4.6%."]}, "run_times": {"this_property": ["HSE06 single point (10 atoms, 4×4×4 k-mesh, spin-polarised): 14 s on 16 vCPUs (AMD EPYC).", "r²SCAN+U single point with independent-particle optics (10 atoms, 7×7×7 k-mesh, 89 bands, k·p interpolation between the k-points, spin-polarised): 44 s on 4 vCPUs (AMD EPYC).", "r²SCAN+U single point with independent-particle optics (10 atoms, 7×7×7 k-mesh, 1 k-point for the optics, 24 empty bands, spin-polarised): 20 s on 4 vCPUs (AMD EPYC).", "Together these used 8.0 vCPU-minutes."]}}